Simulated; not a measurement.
{"formula": "MnCo3Ga4", "space_group": "P4/mmm", "property": "surface energy and work function", "of": {"face": "(1 0 0)", "terminations": ["4 Ga, with MnCo3 at 1.44 Å beneath it as cut", "MnCo3, with 4 Ga at 1.44 Å beneath it as cut"]}, "method": {"name": "r²SCAN on a slab", "program": "dft", "known_error": "In our r²SCAN tests on four faces of Fe and Ni, work functions were 0.25 to 1.0 eV too low, and Fe's mean surface energy matched measurement; other magnets' are untested."}, "notes": ["The slab was started in the crystal's magnetic order, and no other was tried at the face.", "The surface stress is rough: in our test on one face of a metal, it went from 0.8 to 1.9 N/m with the mesh and the thickness.", "The moments are sizes, for each element's outermost atoms, however deep those lie. Each is within a sphere whose radius is about 0.4 of its atom's shortest bond, so a change in that bond at the face changes the value by that alone.", "The slab's two sides differ, so its energy and stress are their means, and any pair of numbers is in the order of the terminations.", "The slab is bare and stoichiometric. A learned potential (PET-OMat) chose its cut and starting positions, from which r²SCAN relaxed it, with its middle held. A reconstruction may have been missed, and no other thickness was tried.", "The remaining notes are on the crystal's structure and ground state.", "r²SCAN puts the magnetic metals Cr, Fe and Co too low in energy beside many of their compounds, so one that has been made can seem unstable, most of all where that element is among its competing phases.", "r²SCAN can give a metal moments that are too large, or that the real one lacks, and can choose the wrong order."], "structure": {"cell": {"a": 2.887, "c": 11.696}, "sites": [["Mn", "1a", 0, 0, 0], ["Co", "1b", 0, 0, 0.5], ["Co", "2g", 0, 0, 0.2593], ["Ga", "2h", 0.5, 0.5, 0.1417], ["Ga", "2h", 0.5, 0.5, 0.3801]], "relaxed_in": "r²SCAN", "starting_structure": "a calculated one from the Alexandria database", "slab": {"atoms": 32, "thickness_A": 11.5, "surface_cell": {"a": 2.89, "b": 11.7, "gamma": 90.0}}}, "values": {"mean_surface_energy_J_per_m2": 2.0, "work_function_eV": [3.99, 4.07], "mean_tensile_surface_stress_averaged_over_directions_N_per_m": 1.7, "outer_atoms_move_out_from_slab_middle_A": [{"Ga": -0.01}, {"Mn": 0.02, "Co": 0.09}], "moment_within_spheres_of_topmost_atoms_μB": [{"Mn": 3.29, "Co": 1.09}, {"Mn": 4.0, "Co": 1.72}], "their_moment_within_spheres_in_the_crystal_μB": [{"Mn": 3.19, "Co": 0.8}, {"Mn": 3.19, "Co": 0.8}]}, "ground_state": {"method": "r²SCAN", "program": "dft", "energy_above_hull_meV_per_atom": 39, "magnetic_order": "ferrimagnetic"}, "notes_on_the_results": {"notes": ["The cut breaks 35.5 Co–Ga (2.46 to 2.48 Å), 11.8 Ga–Ga (2.89 Å), 11.8 Mn–Ga (2.63 Å), 8.9 Co–Co (2.89 Å) and 3.0 Mn–Mn (2.89 Å) bonds per nm², for the two new faces together.", "Another cut of this face gives 1.97 J/m²."]}, "run_times": {"this_property": ["The learned potential PET-OMat, first guess at the structure, which DFT may not use (8 atoms): 10 s on 4 vCPUs (AMD EPYC).", "The learned potential PET-OMat, screening and relaxations of candidate slabs, 3 runs (at most 96 atoms): from 18 s (1 face) to 2.6 min (15 faces) on 16 vCPUs, summing to 3.3 min.", "r²SCAN relaxation in a fixed cell, 5 runs (spin-polarised, cell with vacuum): from 15 s (8 atoms, 169 k-points, 4 steps) to 4.1 min (48 atoms, 39 k-points, 6 steps) on 16 vCPUs (Intel Xeon), summing to 11 min.", "r²SCAN single point, 3 runs (spin-polarised): from 3 s (8 atoms, 2,166 k-points) to 10 s (48 atoms, 76 k-points, cell with vacuum) on one H100 GPU, summing to 18 s.", "r²SCAN single point, 2 runs (8 atoms, spin-polarised): 48 s (361 k-points, cell with vacuum) and 2.6 min (2,432 k-points) on 4 vCPUs (Intel Xeon).", "r²SCAN single point, 4 runs (spin-polarised): from 30 s (8 atoms, 2,185 k-points) to 4.0 min (32 atoms, 95 k-points, cell with vacuum) on 16 vCPUs (Intel Xeon), summing to 8.2 min.", "Together these used 6.2 vCPU-hours and 18 s of an H100.", "These runs were for 5 cuts of its faces together."]}}